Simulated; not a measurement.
{"formula": "Ca3Mg4Rh4", "space_group": "Immm", "property": "plasma frequency and Fermi velocity", "method": {"name": "r²SCAN", "program": "The DFT code and BoltzTraP2 26.3.1", "known_error": "In our tests on 28 metals, its plasma frequencies missed the measured ones by 13% in the median and were mostly too high, most of all in the magnets Fe and FeSn, at 1.7 and 2.6 times the measured."}, "notes": ["BoltzTraP2 interpolated the bands from 454 irreducible k-points. The sums over the Fermi surface are at 300 K, without spin–orbit coupling. The plasma frequency is Drude's, unscreened. All electrons are taken to have one mean free path λ, which isn't calculated. Correlations that make electrons heavier are left out."], "values": {"plasma_frequency_eV": 3.49, "rms_fermi_velocity_1e5_m_per_s": 4.82, "resistivity_times_mean_free_path_1e-16_ohm_m2": 20.9, "lowest_plasma_frequency_eV": 2.97, "highest_plasma_frequency_eV": 4.13, "resistivity_times_mean_free_path_along_best_axis_1e-16_ohm_m2": 14.9, "resistivity_times_mean_free_path_along_worst_axis_1e-16_ohm_m2": 29.6}, "structure": {"cell": {"a": 4.359, "b": 7.198, "c": 14.32}, "sites": [["Ca", "2a", 0, 0, 0], ["Ca", "4j", 0.5, 0, 0.3834], ["Mg", "8l", 0, 0.3008, 0.3265], ["Rh", "4h", 0, 0.1761, 0.5], ["Rh", "4i", 0, 0, 0.2171]], "relaxed_in": "r²SCAN", "starting_structure": "a calculated one from the Alexandria database"}, "ground_state": {"method": "r²SCAN", "program": "dft", "energy_above_hull_meV_per_atom": 92, "magnetic_order": "none"}, "notes_on_the_results": {"notes": ["The plasma frequency is 4.13 eV along b, 3.27 along a and 2.97 along c, with a root mean square of 3.49. On their own k-mesh, these sums have 0.41 states per eV and atom at the Fermi level.", "The resistivity times λ is 14.9 × 10⁻¹⁶ Ω m² along b, 23.4 along a and 29.6 along c, with a harmonic mean of 20.9."]}, "run_times": {"this_property": ["r²SCAN single point with band energies, 5 runs (11 atoms, 192 k-points): from 9 s (bands at 454 k-points) to 29 s (bands at 320 k-points) on 16 vCPUs, summing to 77 s.", "BoltzTraP2, band interpolation and Boltzmann transport, 3 runs (11 atoms, 6 bands): from 3 s (77 irreducible k-points) to 4 s (454 irreducible k-points) on 4 vCPUs (AMD EPYC), summing to 10 s.", "Together these used 21 vCPU-minutes."]}}